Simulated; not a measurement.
{"defect": "N in place of O", "place": "1.1 Å from the electrode's outer plane at interface 1", "stack": "amorphous HfO₂ between W(110) electrodes", "series": ["N in place of O, in a stack of amorphous HfO₂ between W(110) electrodes, by its depth", "Impurities in place of O at interface 1, in a stack of amorphous HfO₂ between W(110) electrodes, by the element", "N in place of O at the interface, for amorphous HfO₂ between electrodes, by the electrode"], "model": "The clean cell has 236 atoms and an area of 114 Å², with sides of 10.4 and 11.0 Å. It repeats the electrode and the oxide with no vacuum, so it's a shorted capacitor with two interfaces, whose outer planes of metal are 19.4 Å apart. The electrode is 5 atomic planes of bcc W(110). It has r²SCAN's lattice. The oxide has its exact formula, with no further oxygen for the electrode. So thin a glass lies partly in layers along the electrodes. In r²SCAN this glass's bands lie about 0.3 eV lower in its middle than near its faces, which a charged defect feels, and which the given edges average out. The learned potential PET-MAD melted the oxide and cooled it over 19 ps to its bulk's density, with springs that kept the electrode whole and the layers from mixing. r²SCAN took one of 2 such stacks, in which less space charge was frozen than in the lowest, moved oxygen between its faces and its middle to let out a frozen charge, tried 56 local disturbances on it (none of the last round lowered it by over 0.06 eV), and relaxed its atoms and period. It is one model, and a real interface has many structures. A barrier comes from a straight line through the oxide's inner potentials, extended towards the metal, though in a glass they can bend. ", "method": "Plane-wave PAW DFT, with waves that fade out about a cutoff of 510 eV and end at 561, a shifted 2×2×1 k-mesh and 0.2 eV of Gaussian smearing, extrapolated to none. The meta-GGA r²SCAN relaxed all the atoms. The screened hybrid HSE06, the meta-GGA LAK and the GGA PBEsol are single points on its structures. Each functional's last run had a search for lower electronic states, and a free spin unless a note says otherwise. A hybrid gives the oxide the widest gap of these, and is the least suited to the metal. The learned potential PET-MAD relaxed 15 starts at this site. r²SCAN relaxed 3 of the resulting forms. Before r²SCAN's lowest form was chosen, another learned potential relaxed 64 distortions of the best so far, and r²SCAN relaxed 2 of the new forms that it gave. The lattice is the clean stack's. Every formation energy includes r²SCAN's step to a 4×4×1 mesh, which is −0.01 eV. The oxide's band edges are its bulk's in the same functional, lined up by the potential at its inner atoms. A glass's lie in the tails of its bands. The cell is neutral, so any charge on the defect comes from the electrodes, whose Fermi level sets it. Every value is for this cell's 8.8 × 10¹³ defects per cm², with no correction to a lone defect. Inside the oxide that density favours smaller charges, lowers a positive defect's levels and raises a negative one's. No value has vibrations or temperature.", "known_errors": "Against 10 measured barriers for electrons, in stacks with stoichiometric interfaces, HSE06 was 1.34 eV off on average (42% of their size), mostly too low. That failed our check, as it did no better between like cases than predicting no change. Against 8 measured barriers for electrons, in stacks with oxidised interfaces, HSE06 was 0.80 eV off on average (25% of their size), mostly too low. That failed our check, as it did no better between like cases than predicting no change. A defect's shift of the barrier had the measured sign in 9 of 9 cases in HSE06, as a median over sites, though 7 of those medians were under 0.1 eV. No formation energy or size of a shift was checked. Where this model's barriers differ from a real gate's, a defect inside the oxide can take another charge there, and its energy differs by about its charge times that. In r²SCAN, doubling the cell's area (at one k-point) lowered the formation energies of charged defects inside the oxide by 0.07 to 0.21 eV in HfO₂ (four cases, averaging 3.5% of their mean size) and by 0.4 to 0.5 eV in SiO₂ (three, 23%). It moved two in amorphous Al₂O₃ by −0.1 and +0.7 eV, the second of which had rebuilt the small cell's glass, and two at an interface by up to 0.06 eV. A harder search, from other random starts, agreed within 0.02 eV in 22 of 23 sampled cases, and lowered one O vacancy in a glass by 1.4 eV (23%). Both used only PET-MAD. Further starts from another learned potential lowered 5 of 50 cases by over 0.1 eV, by a median of 0.4 eV (19%) and up to 4.8, and the method says whether this case had those. No search annealed, so a lower form can still be missed, above all in a glass.", "conventions": "A formation energy exchanges atoms with N₂ molecules and O₂ molecules. Edges and peaks count from the Fermi level, and the near atoms' places from the defect, with z rising through the oxide from interface 1 to 2. The barrier runs from the Fermi level to the oxide's conduction edge. The bands' shift fades towards a far electrode because the two are shorted. The barrier's shift follows that of the bands back to the nearer interface, and a positive one raises the electrode's effective work function. A peak is one in the density of Kohn–Sham states on the oxide's atoms near the defect, between −5 and +2.8 eV, and isn't a charge transition level. An orbital of both spins that lay wholly on those atoms would count as two states.", "the_site_in_the_clean_stack_in_r²SCAN": [{"atom": "O82", "bonds_angstrom": ["Hf 2.04", "W 2.09", "W 2.14", "W 2.16"], "bader_charge": -1.33}], "formation_energy_eV": {"HSE06": 1.73, "LAK": 1.88, "r²SCAN": 1.81, "PBEsol": 1.69}, "electron_barrier_of_the_clean_interface_eV": {"HSE06": 1.6, "LAK": 1.29, "r²SCAN": 1.22, "PBEsol": 1.01}, "shift_of_that_barrier_eV": {"HSE06": 0.09, "LAK": 0.08, "r²SCAN": 0.08, "PBEsol": 0.07}, "agreement_of_the_functionals": {"formation_energy": "the same sign in all, with a spread of 0.19 eV, or 11% of its mean size", "shift_of_the_barrier": "the same sign in all, with a spread of 0.02 eV, or 25% of its mean size"}, "relaxed_structure": {"r²SCAN": {"bonds_angstrom": {"N237": {"W73": 2.04, "Hf146": 2.06, "W69": 2.07, "W68": 2.08}}, "largest_move_of_a_host_atom_angstrom": {"within 5 Å": 0.09, "beyond": 0.03}, "near_atoms_angstrom": {"N237": [0.0, 0.0, 0.0], "W73": [-0.77, -1.48, -1.17], "Hf146": [-0.18, 0.32, 2.02], "W69": [-1.06, 1.34, -1.17], "W68": [1.65, 0.46, -1.19], "O143": [1.65, 0.16, 2.42], "O164": [-0.25, -1.8, 2.49], "W72": [2.03, -2.26, -0.87], "O213": [-0.1, 2.43, 2.05], "O92": [1.92, -2.48, 1.09], "W56": [0.47, -0.52, -3.32], "W74": [-3.38, -0.74, -1.21], "W65": [1.38, 3.28, -1.22], "O154": [-3.27, -0.13, 2.12], "O170": [2.56, 3.01, 0.52], "W57": [-2.22, 0.21, -3.35], "W52": [0.2, 2.23, -3.39]}}}, "other_minima_without_the_electronic_search": {"r²SCAN": [{"eV_higher": 0.3, "bonded_to": "three W and one Hf"}]}, "electrons": {"HSE06": {"oxide_edges_nearest_the_defect_in_the_clean_stack_eV": {"valence": -3.96, "conduction": 1.6}, "those_edges_as_the_layer_of_defects_shifts_them_eV": {"valence": -3.91, "conduction": 1.65}, "peaks_that_it_adds_in_that_gap": "none found", "bader_electrons_gained_by_the_electrode": -0.28, "bader_charges": {"N237": -1.65, "W73": 0.34, "Hf146": 2.64, "W69": 0.26, "W68": 0.36}, "their_changes_from_the_clean_stack": {"W73": 0.12, "Hf146": -0.05, "W69": 0.09, "W68": 0.11}, "spin_on_the_near_atoms_muB": 0.0, "shift_of_the_oxide's_bands_eV_by_distance_from_that_interface": {"4 Å": 0.05, "7 Å": 0.06, "10 Å": 0.05, "12 Å": 0.04, "15 Å": 0.02}}, "LAK": {"oxide_edges_nearest_the_defect_in_the_clean_stack_eV": {"valence": -3.3, "conduction": 1.29}, "those_edges_as_the_layer_of_defects_shifts_them_eV": {"valence": -3.25, "conduction": 1.33}, "peaks_that_it_adds_in_that_gap": "none found", "bader_electrons_gained_by_the_electrode": -0.31, "bader_charges": {"N237": -1.7, "W73": 0.34, "Hf146": 2.64, "W69": 0.27, "W68": 0.37}, "their_changes_from_the_clean_stack": {"W73": 0.14, "Hf146": -0.04, "W69": 0.11, "W68": 0.13}, "spin_on_the_near_atoms_muB": 0.07, "shift_of_the_oxide's_bands_eV_by_distance_from_that_interface": {"4 Å": 0.04, "7 Å": 0.05, "10 Å": 0.05, "12 Å": 0.03, "15 Å": 0.01}}, "r²SCAN": {"oxide_edges_nearest_the_defect_in_the_clean_stack_eV": {"valence": -3.22, "conduction": 1.22}, "those_edges_as_the_layer_of_defects_shifts_them_eV": {"valence": -3.18, "conduction": 1.26}, "peaks_that_it_adds_in_that_gap": "none found", "bader_electrons_gained_by_the_electrode": -0.27, "bader_charges": {"N237": -1.63, "W73": 0.33, "Hf146": 2.59, "W69": 0.25, "W68": 0.35}, "their_changes_from_the_clean_stack": {"W73": 0.12, "Hf146": -0.05, "W69": 0.09, "W68": 0.12}, "spin_on_the_near_atoms_muB": 0.0, "shift_of_the_oxide's_bands_eV_by_distance_from_that_interface": {"4 Å": 0.04, "7 Å": 0.05, "10 Å": 0.04, "12 Å": 0.03, "15 Å": 0.01}}, "PBEsol": {"oxide_edges_nearest_the_defect_in_the_clean_stack_eV": {"valence": -2.88, "conduction": 1.01}, "those_edges_as_the_layer_of_defects_shifts_them_eV": {"valence": -2.85, "conduction": 1.04}, "peaks_that_it_adds_in_that_gap": "none found", "bader_electrons_gained_by_the_electrode": -0.24, "bader_charges": {"N237": -1.54, "W73": 0.33, "Hf146": 2.48, "W69": 0.25, "W68": 0.34}, "their_changes_from_the_clean_stack": {"W73": 0.11, "Hf146": -0.05, "W69": 0.07, "W68": 0.1}, "spin_on_the_near_atoms_muB": 0.0, "shift_of_the_oxide's_bands_eV_by_distance_from_that_interface": {"4 Å": 0.04, "7 Å": 0.05, "10 Å": 0.04, "12 Å": 0.03, "15 Å": 0.01}}}, "run_times": ["search of the defect's forms with the learned potential PET-MAD (236 atoms): 130 s on 16 vCPUs (Intel Xeon).", "relaxation with r²SCAN, 6 runs (236 atoms): 138 to 909 s each on 16 vCPUs (AMD EPYC, Intel Xeon).", "single point with r²SCAN, 4 runs (236 atoms): 567 to 938 s each on 32 vCPUs (AMD EPYC, Intel Xeon).", "relaxations with a learned potential, and not DFT (236 atoms): 12 s on one shared H100.", "single point with HSE06, 2 runs (236 atoms): 273 to 309 s each on one H200.", "single point with LAK, 2 runs (236 atoms): 2,349 to 3,771 s each on 32 vCPUs (AMD EPYC).", "single point with PBEsol, 2 runs (236 atoms): 424 to 836 s each on 32 vCPUs (AMD EPYC, Intel Xeon)."]}